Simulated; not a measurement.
{"formula": "Ba2PbB6O12", "space_group": "R-3c", "property": "lattice thermal conductivity", "of": {"temperature_K": 600}, "method": {"name": "the phonons' Boltzmann equation with three-phonon, four-phonon and isotope scattering, and wave-like tunnelling between branches, on forces from r²SCAN", "program": "The DFT code, phono3py 4.13 and FourPhonon 1.3, with our own scripts for the force constants", "known_error": "In our tests near 300 K, some in PBEsol, crystals that were too anharmonic for this method or had imaginary modes came out at 0.3 to 4 times the measured value."}, "notes": ["The crystal is taken as perfectly ordered, and any mixing of its elements on one kind of site, as in a solid solution, would usually lower the conductivity, and greatly if their masses differ widely.", "An element's sites are numbered in the order in which the structure lists them.", "Wavevectors q are in the reciprocal axes of the conventional cell.", "The vibrations are calculated without spin–orbit coupling, which can shift them with such heavy atoms.", "The remaining notes are on the crystal's structure and ground state.", "The gap in r²SCAN is typically 20 to 30% too narrow, by our tests.", "With spin–orbit coupling a gap in r²SCAN is usually too narrow, so it needn't be nearer the real one than the gap without."], "caution": "Some of these results are doubtful; see the notes after them.", "structure": {"cell": {"a": 7.225, "c": 37.337}, "sites": [["Ba", "12c", 0, 0, 0.1484], ["Pb", "6a", 0, 0, 0.25], ["B", "36f", 0.0389, 0.2134, 0.4599], ["O", "36f", 0.0067, 0.2638, 0.7961], ["O", "36f", 0.0372, 0.2069, 0.5413]], "relaxed_in": "r²SCAN", "starting_structure": "a calculated one from the Materials Project"}, "values": {"conductivity_W_per_m_K": null}, "ground_state": {"method": "r²SCAN", "program": "dft", "energy_above_hull_meV_per_atom": 9, "magnetic_order": "none"}, "notes_on_the_results": {"notes": ["The conductivity isn't settled, since the calculation gives its phonons a mean width of 18.5% of their frequencies, counting none as over 100%, which is too wide for the method, whose limit is 8%. That width may be the method's error, since the crystal has stiff bonds, with phonons up to 1528 cm⁻¹, and where such bonds swing, as in a molecular ion, this method can overstate four-phonon scattering. Without four-phonon scattering, whose calculated rates are unsure once they are so high, the mean width would be 5.0%. The fitted force constants give no imaginary phonon.", "The solution itself came to 0.79 W/(m K), as a mean over directions. That and the figures below may be far off, and count as no values. In our tests, crystals that were too anharmonic mostly came out at 0.4 to 0.9 times their measured conductivities, but CuI at 4 times. The force constants were fitted to the forces in 34 randomly displaced supercells, with Born charges found by perturbation theory with r²SCAN.", "By direction, the solution came to 0.93 W/(m K) in the plane of a and b, and 0.52 along c.", "The heat capacity is 2.54 MJ/(m³ K). In displacements as large as classical thermal motion's, the cubic forces are 18% of the harmonic ones. The strongest bonds set that figure, which says little of a loosely held atom. Over all the modes, most of which carry little heat, the phonons' widths are on average 18.5% of their frequencies, and would be 5.0% without four-phonon scattering. Four-phonon collisions make 51% of the scattering of those that carry the heat.", "Half of the heat is carried by phonons below 40 cm⁻¹, and nine tenths below 216, in a spectrum that reaches 1528 and whose widest gap runs from 779 to 964. Half is carried by free paths of over 4.0 nm, in modes that hold 0.47% of the heat capacity. Half is carried by phonons that are faster than 2.1 km/s, and half by those that live longer than 1.6 ps. These medians follow whichever modes still carry the heat, so more scattering can raise them.", "By frequency, in steps of 100 cm⁻¹ from zero, the shares of the heat are 85, 4, 3, 1, 1, 0 and 1%, with 5% above 700. By branch, counted from the lowest at each wavevector, the first 6 carry 14, 28, 6, 11, 15 and 2%, and the other 120 together 24%.", "These are the 8 modes with the largest shares of the heat on this mesh of 147 wavevectors, each with its number of equivalent wavevectors, its frequency, speed and lifetime, and their joint share: branch 2 at q = (1/7, 0, 0), ×6, 22 cm⁻¹, 2.8 km/s, 8.1 ps, 11.8%; branch 4 at q = (1/7, 0, 0), ×6, 42 cm⁻¹, 5.0 km/s, 1.4 ps, 6.6%; branch 5 at q = (1/7, 0, 1), ×6, 45 cm⁻¹, 4.4 km/s, 1.7 ps, 6.3%; branch 2 at q = (1/7, 0, 1), ×6, 25 cm⁻¹, 2.1 km/s, 6.7 ps, 5.7%; branch 5 at q = (0, 0, 1), a wave that triples the cell, ×2, 27 cm⁻¹, 2.9 km/s, 4.8 ps, 3.6%; branch 5 at q = (0, 1/7, 1), ×6, 42 cm⁻¹, 4.3 km/s, 0.84 ps, 2.9%; branch 1 at q = (1/7, 0, 1), ×6, 22 cm⁻¹, 2.4 km/s, 2.5 ps, 2.7%; branch 2 at q = (0, 1/7, 1), ×6, 27 cm⁻¹, 2.6 km/s, 1.6 ps, 2.1%. The modes nearest Γ also stand for the longer waves that the mesh misses, so their shares, and those of the lowest frequencies, depend on the mesh. The four-phonon rates are sampled at random, so the lifetime and share of a mode that is scattered mostly that way can be far off.", "It would be 46% higher without four-phonon scattering, 1% higher with one isotope of each element, and the same by relaxation times. Tunnelling between modes gives 67% of it, or 0.53 W/(m K), which is left out of the shares of the heat above. Our own correction for the longest sound waves, which phono3py's mesh samples poorly, gives 6% of the conductivity. In grains of 100 nm, whose walls scatter every phonon, it is 0.77 W/(m K), or 97% as much. That includes 0.53 W/(m K) of tunnelling, which was calculated again with the walls' scattering added to the modes' widths. Of the heat in those grains, tunnelling aside, half is carried below 41 cm⁻¹ and nine tenths below 232, and the lowest three branches carry 46%. With tunnelling, the conductivity within such a grain is 0.91 W/(m K) along a, 0.91 along b and 0.50 along c. Tunnelling isn't calculated again for the mean values without four-phonon scattering and with one isotope of each element, but is held at 0.53 W/(m K).", "By the fitted force constants, the lowest optical mode at Γ is 37 cm⁻¹, moving the atoms mostly perpendicular to c, with 60% of its kinetic energy on Ba and 30% on O (15% on O1 and 15% on O2); and the lowest mode of the waves that double the cell, at q = (0, 0, 3/2), is 18 cm⁻¹, moving the atoms mostly perpendicular to c, with 39% of its kinetic energy on Ba, 27% on Pb and 26% on O (13% on O2 and 13% on O1). Under 40 cm⁻¹ the fit can be off by tens of cm⁻¹, and can hide a weak instability. A mode can be low because its atoms are heavy, so these shares needn't show which atom is held most loosely.", "At 600 K its phonons are strongly damped. Heat then also shifts their frequencies, which is left out, and can change the value by a third or more. The widths and the four-phonon share may be too high, and the conductivity too low, since the crystal has stiff bonds, with phonons up to 1528 cm⁻¹, and where such bonds swing, as in a molecular ion, this method can overstate four-phonon scattering.", "A separate calculation of its harmonic spectrum, by frozen waves, found no imaginary mode at its own wavevectors."]}, "run_times": {"this_property": ["Drawing of randomly displaced supercells: 3 s on 4 vCPUs (AMD EPYC).", "r²SCAN single point, 38 runs: from 10 s (126 atoms, 2 k-points) to 43 s (210 atoms, 4 k-points) on 16 vCPUs (AMD EPYC), summing to 11 min.", "r²SCAN DFPT permittivity and Born charges with their ground state (42 atoms, 25 k-points, further k-points of its own for the field's response): 20 s on 16 vCPUs (AMD EPYC).", "phono3py and FourPhonon, phonon Boltzmann transport with three-phonon scattering and randomly sampled four-phonon processes, after a fit of force constants to given forces (42 atoms, 147 three-phonon q-points): 8.3 min on 16 vCPUs (AMD EPYC).", "Together these used 5.1 vCPU-hours."]}}